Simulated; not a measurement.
{"conductor": "Ag (fcc)", "space_group": "Fm-3m (225)", "shape": "a free-standing (110) film", "atoms_in_the_bare_cut's_repeat": "Ag21", "nominal_thickness_nm_at_r²SCAN's_lattice": 3.05, "series": ["The (110) films of Ag (fcc)", "Conductors' bare films of about 3 nm in thickness"], "about": "The ballistic conductance counts the channels that are open along the current, with the atoms at rest. It's the most that this perfect periodic structure could pass, with ideal contacts, and isn't a resistivity: a real line conducts far less once it's longer than a mean free path, and roughness can scatter its surface's states most.", "method": "Plane-wave PAW DFT in VASP, in r²SCAN, PBEsol, RPBE and PBEsol+SOC, at 450 eV, with the datasets Ag, about 15 Å of vacuum and no dipole correction. The structure is r²SCAN's, and in PBEsol and RPBE it's scaled evenly to that method's own bulk volume, without being relaxed again. PBEsol+SOC adds spin–orbit coupling to PBEsol's converged potential, without further self-consistency. The self-consistent run, which gives the work function, has a Gaussian smearing of 0.06 eV, and k-points that span 96 Å or more. In its fixed potential we took the bands and their slopes at 176 k-points in r²SCAN. Our own script then continued each level linearly across its cell of that mesh, found the chemical potential at 300 K, and averaged the number of open channels over the electrons' energies. The bulk's values are calculated likewise, along the same direction. The nominal thickness is that of a layer that holds the conductor's atoms at the bulk's mean volume for an atom. The excess energy is at 0 K, over as much of the bulk crystal as its atoms make. 1 fΩ m² is 10⁻¹⁵ Ω m², and one quantum is 77.5 µS.", "structure_found_by": "It's a flat cut through the crystal. It keeps r²SCAN's bulk lattice along its plane, in the shortest repeat. PBEsol relaxed all its atoms, both as cut and from a shaken start with no symmetry. The shaken one ended no lower, to within 7 meV, so r²SCAN then relaxed the other. Longer repeats and other packings weren't searched, so it needn't be the lowest form, and a real film might reconstruct or break up. r²SCAN's relaxation has 0.1 eV of smearing, and k-points that span 40 Å or more. With those it also tried a start with parallel moments and one with mixed signs. No moment of 0.1 μB stayed that lowers the cell by 3 meV, so the final runs start with no spin.", "tests": "Our sums gave free electrons' exact conductance within 1% in one, two and three dimensions, but they can miscount at a node or a small gap, usually upwards, unless the mesh there is very fine. Several metals' bulk conductances are within about 1% of those that a second code, our DFT code, gave by another method, and CoSi's and CuAl2's within 3%. A finer mesh moved most tested bulks' by at most about 1%. In seven films, of Cu, Ru, Mo, NiAl, MoP, CoSi and NbAs, a cutoff of 600 eV, 5 Å more vacuum, denser k-points or a finer mesh for the bands moved r²SCAN's conductance by at most 1.1%, its excess energy by 0.4% and its work function by 0.03 eV (0.7%). ", "lab_check": "The conductance hasn't been checked against measurements. The work functions missed our check, on 24 clean faces of ten elements, in films of 1.5 nm or more, against Derry, Kern and Worth's recommended values (as arXiv:1902.07811 quotes them). On average r²SCAN's were 0.28 eV (5.9%) off, PBEsol's 0.20 eV (4.2%) and RPBE's 0.41 eV (8.7%), mostly too low, where our mark was 5%. Their changes between faces were 38 to 43% off, against a mark of 35%, though about 89% had the right sign.", "results": {"r²SCAN": {"ballistic_conductance_along": {"[1-10]": {"in_quanta_of_2e2_over_h_per_nm_of_width": 36.1, "per_area_of_the_cross_section_per_fOhm_m2": 0.918, "the_bulk's_per_fOhm_m2": 0.907, "over_the_bulk's": 1.01, "quanta_with_the_chemical_potential_shifted_by_eV": {"-0.2": 34.8, "-0.1": 35.5, "+0.1": 36.1, "+0.2": 36.1}, "conductivity_over_the_bulk's_if_all_states_had_one_lifetime": 0.985}, "[001]": {"in_quanta_of_2e2_over_h_per_nm_of_width": 30.0, "per_area_of_the_cross_section_per_fOhm_m2": 0.763, "the_bulk's_per_fOhm_m2": 0.856, "over_the_bulk's": 0.891, "quanta_with_the_chemical_potential_shifted_by_eV": {"-0.2": 28.5, "-0.1": 29.0, "+0.1": 30.6, "+0.2": 30.3}, "conductivity_over_the_bulk's_if_all_states_had_one_lifetime": 0.773}}, "density_of_states_at_the_chemical_potential_per_eV_and_atom_of_the_conductor": 0.275, "the_bulk's_density_of_states": 0.258, "work_function_eV": 4.11, "excess_energy_eV_per_atom": 0.075, "excess_energy_per_nominal_surface_J_m2": 1.06}, "PBEsol": {"lengths_scaled_by": 0.9872, "ballistic_conductance_along": {"[1-10]": {"in_quanta_of_2e2_over_h_per_nm_of_width": 36.1, "per_area_of_the_cross_section_per_fOhm_m2": 0.929, "the_bulk's_per_fOhm_m2": 0.925, "over_the_bulk's": 1.0, "quanta_with_the_chemical_potential_shifted_by_eV": {"-0.2": 34.8, "-0.1": 35.5, "+0.1": 36.7, "+0.2": 37.2}, "conductivity_over_the_bulk's_if_all_states_had_one_lifetime": 0.97}, "[001]": {"in_quanta_of_2e2_over_h_per_nm_of_width": 29.8, "per_area_of_the_cross_section_per_fOhm_m2": 0.767, "the_bulk's_per_fOhm_m2": 0.87, "over_the_bulk's": 0.881, "quanta_with_the_chemical_potential_shifted_by_eV": {"-0.2": 29.1, "-0.1": 29.5, "+0.1": 30.3, "+0.2": 30.2}, "conductivity_over_the_bulk's_if_all_states_had_one_lifetime": 0.782}}, "density_of_states_at_the_chemical_potential_per_eV_and_atom_of_the_conductor": 0.287, "the_bulk's_density_of_states": 0.262, "work_function_eV": 4.27, "excess_energy_eV_per_atom": 0.081, "excess_energy_per_nominal_surface_J_m2": 1.18}, "RPBE": {"lengths_scaled_by": 1.0253, "ballistic_conductance_along": {"[1-10]": {"in_quanta_of_2e2_over_h_per_nm_of_width": 34.3, "per_area_of_the_cross_section_per_fOhm_m2": 0.851, "the_bulk's_per_fOhm_m2": 0.867, "over_the_bulk's": 0.983, "quanta_with_the_chemical_potential_shifted_by_eV": {"-0.2": 33.5, "-0.1": 34.3, "+0.1": 34.4, "+0.2": 34.8}, "conductivity_over_the_bulk's_if_all_states_had_one_lifetime": 0.95}, "[001]": {"in_quanta_of_2e2_over_h_per_nm_of_width": 28.5, "per_area_of_the_cross_section_per_fOhm_m2": 0.706, "the_bulk's_per_fOhm_m2": 0.822, "over_the_bulk's": 0.858, "quanta_with_the_chemical_potential_shifted_by_eV": {"-0.2": 27.3, "-0.1": 27.6, "+0.1": 29.3, "+0.2": 29.2}, "conductivity_over_the_bulk's_if_all_states_had_one_lifetime": 0.736}}, "density_of_states_at_the_chemical_potential_per_eV_and_atom_of_the_conductor": 0.293, "the_bulk's_density_of_states": 0.284, "work_function_eV": 3.95, "excess_energy_eV_per_atom": 0.049, "excess_energy_per_nominal_surface_J_m2": 0.65}, "PBEsol+SOC": {"lengths_scaled_by": 0.9872, "ballistic_conductance_along": {"[1-10]": {"in_quanta_of_2e2_over_h_per_nm_of_width": 36.0, "per_area_of_the_cross_section_per_fOhm_m2": 0.928, "the_bulk's_per_fOhm_m2": 0.925, "over_the_bulk's": 1.0, "quanta_with_the_chemical_potential_shifted_by_eV": {"-0.2": 35.0, "-0.1": 35.5, "+0.1": 36.7, "+0.2": 37.3}, "conductivity_over_the_bulk's_if_all_states_had_one_lifetime": 0.967}, "[001]": {"in_quanta_of_2e2_over_h_per_nm_of_width": 29.7, "per_area_of_the_cross_section_per_fOhm_m2": 0.765, "the_bulk's_per_fOhm_m2": 0.87, "over_the_bulk's": 0.879, "quanta_with_the_chemical_potential_shifted_by_eV": {"-0.2": 28.9, "-0.1": 29.3, "+0.1": 30.2, "+0.2": 30.3}, "conductivity_over_the_bulk's_if_all_states_had_one_lifetime": 0.771}}, "density_of_states_at_the_chemical_potential_per_eV_and_atom_of_the_conductor": 0.289, "the_bulk's_density_of_states": 0.263}}, "agreement_on_the_conductance_per_area": {"[1-10]": {"range_across_methods_as_percent_of_their_mean": 9, "it_is": "within 3% of the bulk's in at least one method"}, "[001]": {"range_across_methods_as_percent_of_their_mean": 8, "it_is": "below the bulk's in every method"}}, "inside_the_film": {"about": "In r²SCAN. The shares of the conductance along [1-10] weigh each state by its projections on the atoms' spheres, which favour d orbitals.", "layers": 21, "spacings_of_the_top_layers_in_the_bulk_and_here_A": [[1.451, 1.325], [1.451, 1.512], [1.451, 1.435]], "percent_of_the_conductance_by_layer_from_the_top": [["Ag", 4.5], ["Ag", 4.7], ["Ag", 4.8], ["Ag", 4.8], ["Ag", 4.8], ["Ag", 4.8], ["Ag", 4.8], ["Ag", 4.8], ["Ag", 4.8], ["Ag", 4.8], ["Ag", 4.8], ["Ag", 4.8], ["Ag", 4.8], ["Ag", 4.8], ["Ag", 4.8], ["Ag", 4.8], ["Ag", 4.8], ["Ag", 4.8], ["Ag", 4.8], ["Ag", 4.7], ["Ag", 4.5]], "surface_states": {"about": "States with over three quarters of their weight within 5 Å of the outermost atoms. We haven't tested which of them are topological.", "percent_of_the_conductance": 0, "percent_of_the_atoms_that_lie_there": 38}}, "structure_in_r²SCAN": {"repeat_A": [[2.9027, 0.0, 0.0], [0.0, 4.105, 0.0]], "currents'_directions": {"[1-10]": [1.0, 0.0, 0.0], "[001]": [0.0, 1.0, 0.0]}, "atoms_A": [["Ag", 0.0, 0.0, 7.536], ["Ag", 1.451, 2.053, 8.861], ["Ag", 0.0, 0.0, 10.373], ["Ag", 1.451, 2.053, 11.807], ["Ag", 0.0, 0.0, 13.272], ["Ag", 1.451, 2.053, 14.723], ["Ag", 0.0, 0.0, 16.18], ["Ag", 1.451, 2.053, 17.635], ["Ag", 0.0, 0.0, 19.089], ["Ag", 1.451, 2.053, 20.541], ["Ag", 0.0, 0.0, 22.0], ["Ag", 1.451, 2.053, 23.459], ["Ag", 0.0, 0.0, 24.911], ["Ag", 1.451, 2.053, 26.365], ["Ag", 0.0, 0.0, 27.82], ["Ag", 1.451, 2.053, 29.277], ["Ag", 0.0, 0.0, 30.728], ["Ag", 1.451, 2.053, 32.193], ["Ag", 0.0, 0.0, 33.627], ["Ag", 1.451, 2.053, 35.139], ["Ag", 0.0, 0.0, 36.464]]}, "run_times": ["r²SCAN relaxation of a bulk crystal, in VASP (1 atoms): 16 s on 16 vCPUs (Intel Xeon).", "r²SCAN bands of a bulk crystal, in VASP (1 atoms): 154 s on 16 vCPUs (AMD EPYC).", "PBEsol relaxation of a bulk crystal, in VASP, 2 runs (1 atoms): 5 to 8 s each on 16 vCPUs (Intel Xeon).", "PBEsol bands of a bulk crystal, in VASP (1 atoms): 69 s on 16 vCPUs (AMD EPYC).", "RPBE relaxation of a bulk crystal, in VASP, 2 runs (1 atoms): 6 to 12 s each on 16 vCPUs (Intel Xeon).", "RPBE bands of a bulk crystal, in VASP (1 atoms): 113 s on 16 vCPUs (Intel Xeon).", "PBEsol bands with spin–orbit coupling of a bulk crystal, in VASP (1 atoms): 325 s on 16 vCPUs (Intel Xeon).", "PBEsol relaxation of a film, in VASP, 2 runs (21 atoms): 1,810 to 4,033 s each on 16 vCPUs (AMD EPYC, Intel Xeon).", "r²SCAN relaxation of a film, in VASP (21 atoms): 5,884 s on 16 vCPUs (AMD EPYC).", "r²SCAN single point of a film, in VASP, 2 runs (21 atoms): 2,785 to 2,848 s each on 16 vCPUs (AMD EPYC).", "r²SCAN bands of a film, in VASP (21 atoms): 7,133 s on 16 vCPUs (AMD EPYC).", "r²SCAN single point of a bulk crystal, in VASP (1 atoms): 390 s on 16 vCPUs (AMD EPYC).", "PBEsol bands of a film, in VASP (21 atoms): 3,282 s on 16 vCPUs (Intel Xeon).", "PBEsol single point of a bulk crystal, in VASP (1 atoms): 145 s on 16 vCPUs (AMD EPYC).", "RPBE bands of a film, in VASP (21 atoms): 5,207 s on 16 vCPUs (AMD EPYC).", "RPBE single point of a bulk crystal, in VASP (1 atoms): 281 s on 16 vCPUs (AMD EPYC).", "PBEsol bands with spin–orbit coupling of a film, in VASP (21 atoms): 8,560 s on 16 vCPUs (AMD EPYC)."]}